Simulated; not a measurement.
{"formula": "Li5Pt2H9", "space_group": "I4/mcm", "property": "infrared spectrum", "method": {"name": "r²SCAN, from the harmonic vibrations at Γ and the Born charges", "program": "dft", "known_error": "In our tests of r²SCAN on 200 measured infrared and Raman lines of 41 crystals, half of the frequencies were within 1.6% and nine in ten within 7%, soft ones worst, but no intensity was compared with a measurement."}, "notes": ["By symmetry, the optical modes are 6A1g + 5B1g + 6B2g + 10Eg, seen in Raman spectra alone; 7A2u + 14Eu, seen in infrared spectra alone; and 5A1u + 5A2g + 7B1u + 4B2u, seen in neither.", "Only a few kinds of bond are examined in naming a mode's motion, so it may also stretch others.", "The lines are at their harmonic, transverse frequencies. Stability away from Γ wasn't calculated. Intensities are areas, averaged over directions and for a mole of the formula as it's written. A relative one has the largest as 100, and is null where symmetry forbids the line. Brackets give the direction of the field that is absorbed. Only the main shares of the kinetic energy are given.", "The values leave out spin–orbit coupling."], "caution": "Some of these results are doubtful; see the notes after them.", "structure": {"cell": {"a": 8.314, "c": 8.465}, "sites": [["Li", "4c", 0, 0, 0], ["Li", "16l", 0.149, 0.649, 0.1581], ["Pt", "8h", 0.3421, 0.8421, 0], ["H", "4d", 0, 0.5, 0], ["H", "32m", 0.0743, 0.2283, 0.1353]], "relaxed_in": "r²SCAN", "starting_structure": "a calculated one from the Materials Project"}, "values": {"infrared_active_lines": 21, "strongest_line_cm-1": null}, "ground_state": {"method": "r²SCAN", "program": "dft", "energy_above_hull_meV_per_atom": 4, "magnetic_order": "none"}, "notes_on_the_results": {"notes": ["In r²SCAN the gap is only 0.15 eV, under the 0.3 eV that we ask of an infrared spectrum. So the spectrum's numbers are only as calculated, and none but the number of lines counts as a value.", "The Born charges, as means over directions and each element's atoms, are 1.02 for Li, −1.03 for Pt and −0.34 for H. A line's dipole needn't follow from the mean Born charges, since their principal values run from 0.52 to 1.54 for Li and from −1.19 to 0.08 for H.", "The remaining notes are on the crystal's structure and ground state.", "In r²SCAN, a gap as narrow as this crystal's is often half the real one, or less."]}, "run_times": {"this_property": ["r²SCAN DFPT Γ-point phonons, permittivity and Born charges with their ground state (32 atoms, 72 k-points, 192-point k-mesh for the field's response in a reduced basis, 480-point k-mesh for the sum of the electric susceptibility): 8.4 min on 16 vCPUs (AMD EPYC)."]}}